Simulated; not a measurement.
{"formula": "Sc2PtSi2", "space_group": "P4/mbm", "property": "optical response and colour of a metal", "method": {"name": "r²SCAN", "program": "dft", "known_error": "In our tests on 21 metals, its reflectance near 633 nm missed the measured one by 4 percentage points in the median, but by 19 to 28 in copper, TiN and AuAl₂, and in an earlier test by 38 in VN."}, "notes": ["The spectrum is that of independent particles, without local fields or spin–orbit coupling. The free electrons' damping isn't calculated, but taken as 0.1 eV. The transitions between bands are smeared by 0.1 eV, and their lifetimes, which would smooth peaks and dips, are left out.", "A reflectance is a flat surface's at normal incidence, and the colour is that of its mirror reflection in daylight. They and ε are means over polarisations. The film is free-standing and has that mean ε, and the sunlight is AM1.5G. The sphere is far smaller than the wavelength, and a value for a range is a mean over photon energy.", "The lowest plasmon is taken as the first energy at which ε₁ rises through zero with an ε₂ under 2, or under 5 if that zero is sharp. The strongest peak of energy loss can lie far higher. Over 8 eV ε₁ often grazes zero, so the plasmon can be many eV wide, and another zero could have counted. Its energy hasn't been tested against measurement."], "values": {"unscreened_plasma_energy_of_free_electrons_eV": 2.22, "least_unscreened_plasma_energy_over_polarisations_eV": 2.0, "polarisation_of_plasmon_and_onset": "along c", "lowest_plasmon_eV": 17.63, "interband_onset_eV": null, "reflectance_percent": {"450 nm": 47, "550 nm": 45, "633 nm": 46, "650 nm": 47}, "permittivity_at_633_nm": {"ε1": 9.6, "ε2": 18}, "interband_ε2": {"0.5 eV": 34, "0.75 eV": 20, "1 eV": 14, "1.25 eV": 15, "1.5 eV": 15, "2 eV": 17, "3 eV": 17, "5 eV": 9.2}, "colour_CIELAB": {"L*": 73, "a*": 0, "b*": -2, "C*": 2}, "sunlight_absorbed_by_an_opaque_piece_percent": 53, "daylight_through_a_10_nm_film_percent": 25, "width_of_hyperbolic_range_eV": 0.0, "absorption_of_a_small_sphere_in_water_um2_per_um3": {"400 to 700 nm": 11, "700 to 1350 nm": 4.7}, "mean_interband_ε2_from_800_to_2500_nm": 18}, "structure": {"cell": {"a": 6.282, "c": 4.24}, "sites": [["Sc", "4g", 0.1709, 0.6709, 0], ["Pt", "2b", 0, 0, 0.5], ["Si", "4h", 0.3652, 0.8652, 0.5]], "relaxed_in": "r²SCAN", "starting_structure": "a calculated one from the Open Quantum Materials Database"}, "ground_state": {"method": "r²SCAN", "program": "dft", "energy_above_hull_meV_per_atom": 2, "magnetic_order": "none"}, "notes_on_the_results": {"notes": ["The free electrons' plasma energy is 2.22 eV (2.0 across c and 2.6 along c). The plasmon is given for light polarised along c, where the crystal conducts best. That polarisation's ε₁ first rises through zero at 0.84 eV, but with an ε₂ of 18 that is too damped to count as a plasmon. The lowest zero that is sharp, or has little loss, is the plasmon at 17.63 eV.", "Up to 8 eV, the mean ε₂ of the transitions between bands has a local peak of 20 at 2.6 eV. For light polarised along c, the ε₂ of the transitions between bands is already over 1 at 0.3 eV, the lowest energy that is looked at, so no onset is given. A clear window, in which it stays under 1 just above the plasmon, is looked for only where the plasmon lies under 5 eV.", "At 633 nm, depending on the polarisation, it reflects 50% across c and 40% along c, a contrast of 9 points by the unrounded values.", "The absorption of a small sphere of it in water has no strong, clear peak between 0.5 and 5 eV, but rises to 46 μm² per μm³ by 5 eV. The sphere's plasmon needs ε₁ near −3.5 and a small ε₂.", "From 3.13 eV to 4.09 eV, ε₁ is negative for one polarisation and positive for another, and that is the widest of several such stretches. But to count as hyperbolic it has to be larger in size than ε₂ in both, and no such range is 0.05 eV wide. Within that stretch it comes nearest at 3.80 eV, where ε is −3.3 + 11i across c and 7.2 + 6.6i along c."]}, "run_times": {"this_property": ["r²SCAN single point with independent-particle optics (10 atoms, 350 k-points, 175-point k-mesh for the optics, 131 bands, k·p interpolation between the k-points): 55 s on 4 vCPUs (AMD EPYC)."]}}